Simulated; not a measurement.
{"what": "The passage of one Co atom through monolayer 1H-MoSe₂ with one Mo vacancy.", "series": ["Metals through monolayer 1H-MoSe₂ with one Mo vacancy (the metal changes)", "Co through openings in monolayer 1H-MoSe₂ (the opening changes)", "Co through sheets with one metal vacancy (the sheet changes)"], "method": "Plane-wave PAW DFT in our DFT code, with a smooth cutoff about 510 eV, Gaussian smearing of 0.01 eV, a dipole correction and a search for lower electronic states at each minimum and top. Structures, and every value that names no other method, are from r²SCAN+rVV10 on Γ alone, at its own lattice constant. The values of HSE06+rVV10, rev-vdW-DF2, RPBE are single points at those structures, and not their own minima or saddles. HSE06's rVV10 has our DFT code's own fitted damping. RPBE has no dispersion. Each value under energies includes the change that r²SCAN+rVV10 gave on a Γ-centred 3×3 k-mesh. The periodic cell is neutral, with one guest, and the sheet free-standing, with no substrate, metal film or field. Energies are static, with no zero-point or thermal terms, and with collinear spin and no spin–orbit coupling.", "search": "The learned potential PET-MAD-S 1.6 proposed the structures: it dropped the atom on up to ten spots of each face (or of one, where they're alike) and put it at 16 random places in the sheet, all within 2.5 Å of the defect's middle, and relaxed 1 way through, of which 1 had its minima relaxed in DFT. The minima and tops given here were then relaxed in r²SCAN+rVV10, with every atom free and the cell fixed, the tops by a climbing elastic band. The atom was also dropped into the widest channel in r²SCAN+rVV10 itself. The path is the lowest over all those hops, which may be joined through copies by symmetry. Hops that looked far lower than the highest weren't climbed. No path was tried on which the atom stays behind in place of one of the sheet's, so a lower route may exist.", "lab_check": "The barriers are unchecked, as we found no measured one for a metal's passage through a known opening. Against related measurements, mostly on supported sheets or bulk crystals, r²SCAN+rVV10 missed two of our marks. Taking a top under the free atom's energy plus 0.3 eV as passable, it gave 4 of 5 reported outcomes (3 of them inferred with DFT's help), but not the only one that was blocked, Au at bilayer silica. For K on graphene it gave a binding 46% (0.46 eV) stronger, and a height just over 7% lower, than those on graphite, against marks of 25% and 7%. It met our marks on 6 bond lengths in graphene's holes (1.2% off on average; 4 are EXAFS fits of N-doped carbon powders) and on adatoms' sites and magnetism (5 of 6 right, but not Co's site).", "known_errors": "The search can miss a lower path or minimum. A second one, with other random starts and twice the effort, moved 5 of 58 random cases' barriers by over 0.1 eV: one down by 0.4 eV (53%), and four up by 8 to 14%. Another learned potential led DFT to a barrier over 0.1 eV lower in 2 of 27 (by 4 to 5%), and to such a deeper minimum in 1 of 28 (by 7% of its binding). Cells about twice as large moved 10 barriers by 0.05 eV on average (1.5% of their mean, but 45% of the smallest), and their binding energies by up to 7%, though the cases that depend most on the k-mesh weren't among them. In 4 cases VASP, on the same structures, differed by up to 0.02 eV in the barrier (at most 8%) and up to 0.13 eV in the binding energy (29% of that one).", "definitions": "A minimum counts if the guest has pulled none of the sheet's atoms from its place and lies within 3.3 Å of the defect's axis, or else only where no other was found. A landing is the lowest such one that an atom dropped from that side relaxed into, which can lie within the sheet, or at which the proposed paths stopped at over 2.2 Å from the middle on that side, if the way from there has the same top. A barrier is the path's top over that landing, so it leaves out the energy to get away again afterwards. The binding energy is the free atom's and the empty sheet's, less that of the deepest minimum that counts, which needn't lie on the path. A height is over the sheet's middle plane, as that lies about the atom. The solid metal is hcp Co.", "empty_sheet": {"cell": "Mo26Se54", "unstrained_lattice_constant_A": 3.304, "faces_are_alike": true, "widest_straight_channel_radius_to_the_nuclei_A": 1.9, "cell_moment_muB": {"r²SCAN+rVV10": 4.0, "HSE06+rVV10": 4.0, "rev-vdW-DF2": 4.0, "RPBE": 4.0}, "highest_filled_and_lowest_empty_level_from_the_upper_vacuum_eV": {"r²SCAN+rVV10": [-5.33, -4.96], "HSE06+rVV10": [-5.62, -4.79]}, "about": "This is the lowest form that was found from starts near the plain cut. One whose atoms have hopped to other sites could be lower.", "largest_move_as_the_opening_relaxed_A": 0.11}, "free_atom_moment_muB": {"r²SCAN+rVV10": 3.0, "HSE06+rVV10": 3.0, "rev-vdW-DF2": 3.0, "RPBE": 3.0}, "outcome": "From above the atom relaxes as far as it does from below, so no barrier was found on the way in. What holds it back is the depth of its minimum. In r²SCAN+rVV10 the opening holds the atom 5.6 eV more tightly than the perfect sheet does, so getting away costs more than passing.", "energies": {"barrier_from_above_eV": {"r²SCAN+rVV10": 0.0}, "binding_energy_eV": {"r²SCAN+rVV10": 7.6, "HSE06+rVV10": 6.58, "rev-vdW-DF2": 7.85, "RPBE": 6.9}, "deepest_minimum_over_the_solid_metal_eV": {"r²SCAN+rVV10": -2.7}, "deepest_minimum_over_an_adatom_on_the_perfect_sheet_eV": {"r²SCAN+rVV10": -5.6, "HSE06+rVV10": -5.46, "rev-vdW-DF2": -5.52, "RPBE": -5.32}}, "agreement": {"binding_energy": "The 4 functionals span 1.27 eV (17% of r²SCAN+rVV10's value), and agree on the sign."}, "landing_from_above": {"height_A": 0.06, "nearest_neighbours_A": {"Se": [2.36, 2.37, 2.38, 2.38, 2.53]}, "guest_hirshfeld_moment_muB": 1.24, "guest_bader_charge_e": 0.56, "largest_move_of_a_sheet_atom_A": 0.1, "cell_moment_muB": {"r²SCAN+rVV10": 3.0, "HSE06+rVV10": 3.0, "rev-vdW-DF2": 3.0, "RPBE": 3.0}, "highest_filled_and_lowest_empty_level_from_the_upper_vacuum_eV": {"r²SCAN+rVV10": [-5.13, -4.67], "HSE06+rVV10": [-5.46, -4.59]}}, "deepest_minimum": {"height_A": 0.0, "nearest_neighbours_A": {"Se": [2.41, 2.41, 2.41, 2.41, 2.41, 2.41]}, "guest_hirshfeld_moment_muB": 1.02, "guest_bader_charge_e": 0.55, "largest_move_of_a_sheet_atom_A": 0.09, "cell_moment_muB": {"r²SCAN+rVV10": 3.0, "HSE06+rVV10": 3.0, "rev-vdW-DF2": 3.0, "RPBE": 3.0}, "highest_filled_and_lowest_empty_level_from_the_upper_vacuum_eV": {"r²SCAN+rVV10": [-5.05, -4.62], "HSE06+rVV10": [-5.38, -4.53]}}, "structures": {"about": "Cartesian positions in Å, from r²SCAN+rVV10, of the guest and of 24 of the sheet's atoms about its way.", "cell": [[14.866, 8.583, 0.0], [-14.866, 8.583, 0.0], [0.0, 0.0, 17.0]], "empty": ["Mo 3.31 0.01 0.00", "Se -3.25 1.88 1.64", "Se -3.25 1.88 -1.64", "Se 1.57 -0.91 1.59", "Se 1.57 -0.91 -1.59", "Mo -1.61 2.92 0.00", "Se 0.03 1.91 1.59", "Se 0.03 1.91 -1.59", "Se -1.64 4.80 1.67", "Se -1.64 4.80 -1.67", "Mo 1.69 2.92 0.00", "Se 3.31 1.91 1.66", "Se 3.31 1.91 -1.66", "Mo -1.68 -2.93 0.00", "Se 0.00 -3.82 1.66", "Se 0.00 -3.82 -1.66", "Mo 1.65 -2.88 0.00", "Se -3.33 -3.84 1.67", "Se -3.33 -3.84 -1.67", "Se -4.98 -0.98 1.67", "Se -4.98 -0.98 -1.67", "Mo -3.33 -0.07 0.00", "Se -1.64 -0.98 1.59", "Se -1.64 -0.98 -1.59"], "landing_from_above": ["Co -0.24 0.14 0.06", "Mo 3.34 0.01 -0.03", "Se -3.30 1.91 1.68", "Se -3.29 1.90 -1.63", "Se 1.54 -0.89 1.52", "Se 1.64 -0.95 -1.66", "Mo -1.65 2.90 0.03", "Se 0.00 1.90 1.62", "Se 0.01 1.86 -1.57", "Se -1.65 4.79 1.68", "Se -1.65 4.77 -1.65", "Mo 1.69 2.90 0.00", "Se 3.31 1.90 1.65", "Se 3.31 1.92 -1.68", "Mo -1.66 -2.92 0.00", "Se 0.01 -3.82 1.65", "Se -0.01 -3.82 -1.68", "Mo 1.66 -2.89 -0.03", "Se -3.32 -3.83 1.67", "Se -3.32 -3.82 -1.67", "Se -4.97 -0.97 1.68", "Se -4.96 -0.96 -1.65", "Mo -3.33 -0.02 0.03", "Se -1.64 -0.95 1.62", "Se -1.61 -0.93 -1.57"], "deepest_minimum": ["Co 0.00 0.00 0.00", "Mo 3.37 0.01 0.00", "Se -3.31 1.91 1.66", "Se -3.31 1.91 -1.66", "Se 1.59 -0.92 1.55", "Se 1.59 -0.92 -1.56", "Mo -1.69 2.91 0.00", "Se 0.00 1.84 1.55", "Se 0.00 1.84 -1.55", "Se -1.65 4.78 1.68", "Se -1.65 4.78 -1.67", "Mo 1.69 2.91 0.00", "Se 3.31 1.91 1.66", "Se 3.31 1.91 -1.66", "Mo -1.67 -2.92 0.00", "Se 0.00 -3.82 1.66", "Se 0.00 -3.82 -1.66", "Mo 1.68 -2.92 0.00", "Se -3.32 -3.82 1.68", "Se -3.32 -3.82 -1.67", "Se -4.97 -0.96 1.68", "Se -4.97 -0.96 -1.67", "Mo -3.37 0.01 0.00", "Se -1.59 -0.92 1.56", "Se -1.60 -0.92 -1.55"]}, "run_times": ["relaxation with r²SCAN+rVV10 in our DFT code (3 atoms): 7 s on 8 vCPUs (AMD EPYC).", "starting structures, relaxed by the learned potential PET-MAD-S 1.6 (80 atoms): 45 s on 4 vCPUs (AMD EPYC).", "r²SCAN+rVV10 relaxations in our DFT code, with searches for lower electronic states, 28 runs (80 to 81 atoms): 198 to 1,882 s each on 16 vCPUs (AMD EPYC).", "a search for resting places and paths, by the learned potential PET-MAD-S 1.6 (81 atoms): 298 s on 8 vCPUs (AMD EPYC).", "single points in our DFT code, with searches for lower electronic states, by r²SCAN+rVV10, rev-vdW-DF2, RPBE, 4 runs (1 to 81 atoms): 174 to 3,119 s each on 16 vCPUs (AMD EPYC).", "HSE06+rVV10 single point in our DFT code, started from r²SCAN+rVV10's, with searches for lower electronic states, 4 runs (1 to 81 atoms): 36 to 127 s each on one H200.", "r²SCAN+rVV10 relaxation of the solid metal in our DFT code (2 atoms): 12 s on 8 vCPUs (AMD EPYC)."]}